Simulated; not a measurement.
{"subject": "Segregation of C as an interstitial to the Σ5 (210)[001] symmetric tilt boundary of NiSi2 (fluorite)", "series": ["Guests as interstitials at the Σ5 (210)[001] symmetric tilt boundary of NiSi2 (fluorite), in which the guest changes", "C as an interstitial at the grain boundaries of NiSi2 (fluorite), in which the boundary changes"], "method": "Plane-wave PAW r²SCAN, at a cutoff of 480 eV, with no spin–orbit coupling, zero-point energy or entropy. The periodic cell has 252 sites and one guest for every 1.30 nm² of the boundary, 10.8 Å from its images. Its size is fixed, and its second boundary, whose atoms are held, is 12.9 Å away. The learned potential PET-MAD proposed forms at the boundary from 66 starts. r²SCAN relaxed 7 of those forms, mostly the likeliest to be lowest. The perfect crystal, in a cell of 96 sites, was searched likewise. The potential also started the guest on the host's sites, with that atom pushed into a hole or onto the face, and in further holes. Forms that DFT found lower from those are included. Throughout, the perfect crystal included, the guest is an added atom. It may prefer another sort of site, which isn't compared here. A guest beside a vacancy wasn't tried, and a large one may lie lower there. Relaxations ran to 0.015 eV/Å, looser than the program's default, on 3 k-points with a Gaussian smearing of 0.25 eV. Each energy is a single point on 19 k-points, at a smearing of 0.15 eV, with a search for lower electronic states, extrapolated to no smearing. In those the program solves a few k-points and interpolates to the rest, which isn't its default, and the search's trials take a coarser mesh. The other cells' meshes are about as dense. The other methods are such single points on r²SCAN's lowest structures, scaled to their own volume of NiSi2: PBEsol (390 eV, lengths × 1.0007) and RPBE (390 eV, lengths × 1.0174). Neighbours are an element's atoms up to 1.25 times as far as its nearest. A segregation energy is a form's energy less that of the guest's lowest form in the perfect crystal, so a negative one means that the boundary binds it. Whether the guest would dissolve or precipitate isn't tested.", "known_errors": "In our tests on 6 cases in conducting compounds, twice the area moved the lowest segregation energy by 0.03 eV on average (3% of the mean size, and at most 0.05 eV), and the change in the work of separation by 0.02 eV on average (2% of the mean size, and at most 0.03 eV). Harder searches on other potentials found a form over 0.05 eV lower, in the bulk or at the boundary, in 1 of 20 random cases, and on the faces in 1 of 20. The wider cells were of NiAl, RuAl and TiN, the searches were in those, ZrN and TaN, and neither had a silicide or an antisite. An added guest in a conducting compound has many forms. ", "lab_check": "Too few measurements could be compared to pass or fail our segregation energies in conducting compounds. Against the only one, a loosely measured free energy in NiAl, r²SCAN bound the guest too strongly, by 438% of the measured size.", "clean_boundary": {"method": "r²SCAN", "crystal": "fluorite", "sigma": 5, "disorientation_deg": 36.87, "energy_J_m2": 0.953, "excess_volume_A": 0.22, "roomiest_hole_radius_A": 2.45, "roomiest_hole_radius_in_the_bulk_A": 2.33, "repeat_in_coincidence_cells": 2, "found_by": "A search of 6,243 trials on interatomic potentials, ranked by the learned PET-MAD, varied the grains' slide, the boundary's number of atoms and its repeat, at the crystal's composition. r²SCAN relaxed the lowest candidates, and this is the lowest of those that ended soundly, or the simplest that ties with it. Another form lies within 3% of its energy."}, "in_the_perfect_crystal": [{"form": "interstitial", "r²SCAN": {"nearest_site_of_the_clean_cell_A": 1.33, "guest_to_neighbours_A": {"Si": [1.78, 1.85, 1.86], "Ni": [1.91]}, "guest_Voronoi_volume_A3": 10.0, "largest_move_of_the_host_A": 0.53, "guest_Bader_charge_e": -2.5}}], "at_the_boundary": [{"form": "interstitial, 1.2 Å from the plane", "such_places_per_nm2": 1.54, "r²SCAN": {"nearest_site_of_the_clean_cell_A": 1.58, "guest_to_neighbours_A": {"Si": [1.83, 1.84, 1.86], "Ni": [1.99]}, "guest_Voronoi_volume_A3": 11.0, "largest_move_of_the_host_A": 0.41, "guest_Bader_charge_e": -2.46, "segregation_energy_eV": -2.89}}, {"form": "interstitial, 0.2 Å from the plane", "such_places_per_nm2": 1.54, "r²SCAN": {"nearest_site_of_the_clean_cell_A": 1.7, "guest_to_neighbours_A": {"Si": [1.91, 1.96, 1.99, 2.04, 2.07], "Ni": [2.11]}, "guest_Voronoi_volume_A3": 9.5, "largest_move_of_the_host_A": 0.24, "guest_Bader_charge_e": -2.82, "segregation_energy_eV": -2.51}}, {"form": "interstitial, 1.2 Å from the plane", "such_places_per_nm2": 1.54, "r²SCAN": {"nearest_site_of_the_clean_cell_A": 1.33, "guest_to_neighbours_A": {"Si": [1.85, 1.86, 1.86], "Ni": [1.96]}, "guest_Voronoi_volume_A3": 10.8, "largest_move_of_the_host_A": 0.63, "guest_Bader_charge_e": -2.42, "segregation_energy_eV": -2.33}}, {"form": "interstitial, 1.6 Å from the plane", "such_places_per_nm2": 1.54, "r²SCAN": {"nearest_site_of_the_clean_cell_A": 1.53, "guest_to_neighbours_A": {"Si": [1.87, 1.88, 1.88], "Ni": [1.94, 2.08]}, "guest_Voronoi_volume_A3": 9.4, "largest_move_of_the_host_A": 0.41, "guest_Bader_charge_e": -2.42, "segregation_energy_eV": -1.71}}, {"form": "interstitial, 0.4 Å from the plane", "such_places_per_nm2": 1.54, "r²SCAN": {"nearest_site_of_the_clean_cell_A": 1.31, "guest_to_neighbours_A": {"Si": [1.84, 1.85, 1.87], "Ni": [1.89]}, "guest_Voronoi_volume_A3": 10.8, "largest_move_of_the_host_A": 0.61, "guest_Bader_charge_e": -2.43, "segregation_energy_eV": -1.43}}, {"form": "interstitial, 0.3 Å from the plane", "such_places_per_nm2": 1.54, "r²SCAN": {"nearest_site_of_the_clean_cell_A": 1.8, "guest_to_neighbours_A": {"Si": [1.91, 1.93, 1.94, 2.19], "Ni": [2.0]}, "guest_Voronoi_volume_A3": 10.7, "largest_move_of_the_host_A": 0.76, "guest_Bader_charge_e": -2.36, "segregation_energy_eV": -1.31}}], "lowest_form": {"segregation_energy_eV": {"r²SCAN": -2.89, "PBEsol": -2.58, "RPBE": -2.45}, "agreement": "The methods agree on the sign. In r²SCAN, PBEsol and RPBE the boundary binds the guest. They span 0.44 eV, or 15% of the largest."}, "cohesion": {"method": "The cell is parted at the weakest cut that was found for the clean boundary (others may be as weak) by 13 Å of vacuum, with a dipole correction, and relaxed. The change in the work of separation is the guest's energy on the faces less that in its lowest form at the boundary (Rice and Wang's measure), so a positive one strengthens it and a negative one embrittles it. This is ideal brittle parting, with no plasticity, and it matters only as far as the guest gathers there. r²SCAN relaxed 5 of the potential's forms on the faces.", "lab_check": "Too few measurements could be compared to pass or fail our changes to cohesion in conducting compounds. r²SCAN had the right sign for 0 of 2 guests that mechanical tests find to strengthen NiAl's boundaries, or for 2 of 2 with the guest left where the cut finds it. No other compound was checked.", "doubts": ["Some of these results are doubtful; see the notes after them."], "with_the_guest_in_its_lowest_form_on_or_just_under_either_face": {"form": "added, 1.1 Å beneath the outermost plane of a face that ends in Si, though open to the vacuum, on a site of Ni, whose atom it has pushed out", "r²SCAN": {"site_without_the_guest": {"neighbours": "6 Si at a mean 2.33 Å"}, "guest_to_the_pushed_atom_A": 2.2, "guest_off_that_site_A": 0.5, "guest_to_neighbours_A": {"Si": [1.92, 1.96, 1.98, 1.99], "Ni": [2.2]}, "largest_move_of_the_host_but_for_the_pushed_atom_A": 1.83, "guest_Bader_charge_e": -2.61, "change_in_work_function_eV": -0.01, "segregation_energy_eV": -2.55}, "change_in_work_of_separation_eV_per_guest": {"r²SCAN": 0.35, "PBEsol": 0.17, "RPBE": 0.12}, "at_this_coverage": {"r²SCAN": {"J_m2": 0.04, "percent_of_the_clean_work": 2.0}}, "agreement": "The methods agree on the sign. In r²SCAN, PBEsol and RPBE it raises the work of separation of the boundary. They span 0.23 eV, or 66% of the largest."}, "with_the_guest_left_where_that_cut_finds_it": {"form": "added, 1.2 Å beneath the outermost plane of a face that ends in Si, though open to the vacuum", "r²SCAN": {"guest_to_neighbours_A": {"Si": [1.81, 1.83, 1.83]}, "largest_move_of_the_host_A": 0.41, "guest_Bader_charge_e": -2.49, "change_in_work_function_eV": 0.02, "segregation_energy_eV": -2.27}, "change_in_work_of_separation_eV_per_guest": {"r²SCAN": 0.63, "PBEsol": 0.54, "RPBE": 0.49}, "at_this_coverage": {"r²SCAN": {"J_m2": 0.08, "percent_of_the_clean_work": 3.7}}, "agreement": "The methods agree on the sign. In r²SCAN, PBEsol and RPBE it raises the work of this parting, which isn't the easiest. They span 0.14 eV, or 22% of the largest."}, "notes_on_the_results": {"doubts": ["A form that counts on the faces moves three or more of the host's atoms by over 0.6 Å in this narrow cell, so its energy may depend on the coverage. "]}}, "structure": {"about": "The lowest form at the boundary, relaxed in r²SCAN, in Å, from the guest outwards. The boundary is normal to z.", "cell": [[10.772, 0.0, 0.0], [5.386, 12.044, 0.0], [0.0, 0.0, 25.739]], "atoms": "C 0.00 0.00 0.00; Si -1.43 0.60 -0.98; Si 1.00 -1.55 0.07; Si 1.30 0.81 -1.05; Ni -0.02 0.41 1.95; Si -1.35 2.22 1.43; Si 1.24 2.39 1.54; Ni -0.09 1.38 -2.82; Si -1.33 -1.41 2.50; Ni 2.67 -1.03 -1.48; Si 1.51 -1.49 2.43; Ni -2.84 -1.11 -1.48; Si -2.84 -1.78 0.69; Si 1.28 -0.42 -3.28; Si -1.46 -0.46 -3.25; Ni 2.49 2.56 -0.41; Ni 0.01 -3.59 -0.42; Ni -2.65 2.43 -0.42; Si 1.28 -2.84 -2.13; Si -1.42 -2.86 -2.03; Si 1.21 3.21 -2.13; Si -1.45 0.88 3.68; Si 1.30 0.87 3.74; Si -1.40 3.16 -2.16; Si 3.97 0.79 -0.78; Si -1.47 -3.76 1.29; Si -4.16 0.64 -0.74; Si 1.41 -3.86 1.35; Si 4.15 -1.50 0.26; Ni -0.07 -2.20 -3.92; Ni -0.04 -3.32 3.09; Si -1.63 4.42 0.16; Si 3.94 2.23 1.32; Si 1.40 4.51 0.30; Si -4.14 2.24 1.29; Ni 3.96 -1.50 2.53; Ni 2.76 2.57 3.23; Ni -2.80 2.71 3.17; Si 1.29 2.03 -4.50; Si -1.45 2.01 -4.52; Si 3.98 -0.42 -3.28; Ni 2.54 -0.94 4.42; Ni -2.84 -0.93 4.24; Ni -0.10 5.00 -1.43; Si -1.17 4.45 2.49; Si -4.42 -1.44 2.48; Si -4.15 -0.45 -3.22; Si 3.96 -2.82 -2.15; Ni 1.29 4.51 2.57; Si 4.00 0.66 3.49; Ni 5.29 0.34 1.28; Si -4.18 -2.85 -2.08; Si 3.94 3.22 -2.04; Si -4.18 0.86 3.51; Si -1.46 -5.38 -0.73; Si 1.35 -5.44 -0.71; Ni -0.13 1.49 5.48; Ni 2.62 0.22 -5.06; Si -4.09 -3.77 1.31; Si -1.45 -2.72 4.83; Si 1.22 -2.73 4.91; Ni -2.81 0.19 -5.03; Ni 2.60 -4.68 -2.63; Si 1.26 3.32 4.81; Si 1.27 -1.57 -5.68; Ni -2.78 -4.68 -2.59; Ni 5.29 1.36 -2.60; Ni 2.60 3.85 -3.91; Si -1.44 -1.58 -5.69; Si 1.26 -4.04 -4.42; Si -1.45 -4.02 -4.39; Si -1.48 3.29 4.96; Ni -2.77 3.82 -3.92; Si 1.21 -0.30 6.10; Si -1.49 -0.30 6.04; Si 3.95 2.02 -4.39; Si -4.14 2.00 -4.40; Si -1.48 -5.14 3.49; Si 3.69 4.59 2.50; Si 1.30 -5.18 3.53; Ni -2.79 -5.70 1.30; Si 1.24 5.62 -3.24; Ni -5.58 -3.52 -0.41; Si -1.42 5.61 -3.25; Si -4.09 -5.26 -0.77; Si 5.21 4.20 0.69; Ni -0.18 5.09 4.42; Si 3.96 -2.72 4.79; Ni -0.04 2.65 -6.25; Si -4.14 -2.75 4.88; Si -1.42 0.84 -6.80; Ni -0.17 -2.10 6.68; Si 1.28 0.85 -6.86; Ni -5.48 -2.21 -3.96; Si 3.96 -1.56 -5.70; Si 3.99 3.31 4.92; Ni -5.39 -3.49 3.16; Si -4.16 -1.56 -5.72; Si -4.11 -4.02 -4.40; Si 3.95 -0.30 6.08; Si -4.15 -0.33 6.05; Si 1.27 4.47 -5.69; Si -1.43 4.45 -5.68; Ni 5.33 4.94 -1.41; Ni 2.57 -4.56 5.37; Ni 2.64 -3.40 -6.19; Ni -0.08 -0.92 -7.49; Ni -2.77 -4.57 5.32; Si 3.98 5.58 -3.17; Si -4.10 -5.36 3.48; Ni -2.80 -3.39 -6.20; Si 1.24 2.13 7.23; Si 6.68 3.16 -2.03; Ni -0.11 -5.82 -5.00; Ni 5.31 1.44 5.36; Si -1.49 2.12 7.25; Si 3.93 0.87 -6.86; Si -6.94 -3.65 1.45; Si -4.16 0.84 -6.82; Ni 2.60 3.93 6.69; Si 3.92 4.48 -5.69; Si 1.22 -3.92 7.19; Ni 2.59 0.34 7.87; Ni -2.87 3.93 6.71; Si -1.48 -3.94 7.18; Ni -2.82 0.31 7.84; Si 1.24 5.73 6.07; Si 3.94 2.09 7.19; Ni 5.27 5.14 4.22; Si -1.49 5.73 6.10; Si 1.26 -2.75 -7.95; Si 6.75 4.57 2.47; Ni 5.27 2.64 -6.19; Si -4.17 2.08 7.20; Si 1.27 -5.19 -6.78; Si 1.22 -1.46 8.44; Si -1.47 -2.77 -8.09; Si -1.45 -5.18 -6.80; Si -1.48 -1.48 8.46; Si -6.92 -5.29 -0.74; Si -1.44 3.29 -7.97; Si 1.24 3.28 -8.06; Si 6.60 3.33 4.88; Ni -5.49 -2.11 6.69; Ni -2.74 1.48 -8.47; Si -6.82 -4.03 -4.42; Si -4.13 -3.94 7.18; Ni 2.60 1.47 -8.67; Si 3.94 5.72 6.03; Si 6.63 5.57 -3.21; Si -6.83 -5.20 3.59; Si 3.92 -2.76 -8.04; Si -1.47 -0.28 -9.26; Ni -0.13 2.74 8.98; Ni -5.53 -0.90 -7.55; Si 1.19 -0.28 -9.32; Si -4.17 -2.74 -7.99; Ni -5.48 -5.81 -5.04; Si 3.93 -1.48 8.47; Ni 2.55 5.13 -7.53; Ni -2.78 5.10 -7.48; Si 3.91 3.29 -7.99; Si -4.16 -5.16 -6.85; Si -4.16 -1.49 8.48; Ni -0.04 -4.54 -8.46; Ni -0.13 -5.70 7.83; Si 1.24 4.55 8.48; Si -1.46 4.57 8.45; Si -1.47 0.94 9.63; Si 1.24 0.98 9.66; Si 6.63 4.45 -5.68; Ni 2.55 -3.29 8.94; Ni -2.81 -3.32 8.96; Ni -8.00 -5.89 1.54; Si 3.96 -0.31 -9.38; Ni -0.11 -0.82 10.22; Si -4.20 -0.11 -9.40; Ni 2.53 -2.12 -9.76; Ni -2.92 -1.99 -9.69; Si 3.92 4.54 8.49; Si 3.90 0.95 9.70; Ni -0.16 3.90 -9.76; Si -4.16 0.92 9.64; Si 6.59 5.73 6.03; Si 1.09 2.00 -10.42; Si -6.85 -3.91 7.18; Si -1.72 2.09 -10.39; Ni 5.26 2.70 8.97; Si 6.60 3.26 -8.08; Si 1.21 -5.08 9.62; Si -6.80 -5.18 -6.85; Si -1.46 -5.10 9.63; Si 1.26 5.71 -9.37; Si -1.51 5.74 -9.32; Si 1.21 -2.65 10.73; Ni -5.49 -5.68 7.86; Si 0.97 -3.93 -10.39; Ni -1.49 -3.96 -10.32; Si -1.44 -2.69 10.75; Ni -5.49 -4.55 -8.66; Ni -0.26 0.33 -11.27; Ni -4.18 2.06 -10.32; Si -1.49 3.38 10.74; Si 4.21 1.99 -10.38; Si 1.20 3.37 10.84; Si -1.39 -1.82 -11.40; Si 6.59 4.55 8.47; Si 1.08 -1.64 -11.52; Ni -5.51 -0.85 10.27; Ni 5.16 4.03 -9.69; Si -4.18 -5.07 9.69; Si 3.88 5.91 -9.39; Ni 2.57 5.18 10.27; Si -3.87 -4.03 -10.38; Si 3.89 -2.66 10.83; Ni -2.81 5.21 10.22; Ni 2.55 1.58 11.46; Ni -2.81 1.54 11.43; Si -4.14 -2.70 10.83; Si 3.93 3.33 10.84; Si -1.37 -0.22 12.11; Si 1.15 -0.11 12.13; Ni -0.12 -4.48 11.43; Si 3.96 -1.70 -11.58; Si -4.17 -1.69 -11.56; Si 1.27 4.32 -11.58; Si -1.62 4.39 -11.52; Si 2.66 2.33 -12.17; Ni 5.28 0.22 -11.59; Si 6.61 5.74 -9.26; Si 3.94 -0.15 12.13; Si -4.20 -0.25 12.08; Ni 2.48 -1.98 12.46; Ni 2.44 -5.69 -11.27; Si -6.84 -5.04 9.66; Ni -2.71 -1.99 12.45; Si -1.26 2.07 -12.70; Si 3.91 4.33 -11.56; Si 6.64 3.33 10.75; Ni -0.21 4.04 12.46; Si -6.99 -4.02 -10.42; Ni -2.80 -5.81 -11.59; Si -1.61 -3.98 -12.59; Si 1.43 -3.95 -12.70; Si -4.31 2.04 -12.59; Ni -5.53 -4.44 11.46; Si 1.25 5.87 12.13; Si -1.54 5.91 12.13; Si -5.42 -3.69 -12.17; Si 6.69 4.20 -11.40; Si 3.88 5.77 12.08; Ni 5.37 4.03 12.45; Si 6.71 5.80 12.11"}, "run_times": ["relaxations with the learned potential PET-MAD, which propose the guest's sites, 4 runs (96 to 252 atoms): 238 to 1,320 s each on 16 vCPUs (AMD EPYC).", "r²SCAN relaxation, 3 runs (96 to 97 atoms): 52 to 149 s each on 8 vCPUs (AMD EPYC, Intel Xeon).", "r²SCAN single point, with a search for lower electronic states, in the DFT code, 2 runs (96 to 97 atoms): 416 to 447 s each on 8 vCPUs (AMD EPYC).", "PBEsol stresses of the perfect crystal, for its lattice, in the DFT code (3 atoms): 6 s on 16 vCPUs (AMD EPYC).", "PBEsol single point, with a search for lower electronic states, in the DFT code, 2 runs (96 to 97 atoms): 225 to 269 s each on 8 vCPUs (AMD EPYC, Intel Xeon).", "RPBE stresses of the perfect crystal, for its lattice, in the DFT code (3 atoms): 6 s on 16 vCPUs (AMD EPYC).", "RPBE single point, with a search for lower electronic states, in the DFT code, 2 runs (96 to 97 atoms): 223 to 258 s each on 8 vCPUs (AMD EPYC).", "r²SCAN relaxation, 15 runs (252 to 253 atoms): 13 to 25 s each on one H200.", "r²SCAN relaxation, 2 runs (252 atoms): 320 to 337 s each on 16 vCPUs (AMD EPYC).", "r²SCAN single point, with a search for lower electronic states, in the DFT code, 10 runs (252 to 253 atoms): 51 to 97 s each on one H200.", "r²SCAN relaxation, 5 runs (252 to 253 atoms): 12 to 29 s each on one H100.", "PBEsol single point, with a search for lower electronic states, in the DFT code, 4 runs (252 to 253 atoms): 27 to 46 s each on one H200.", "RPBE single point, with a search for lower electronic states, in the DFT code, 4 runs (252 to 253 atoms): 35 to 45 s each on one H200.", "r²SCAN single point, with a search for lower electronic states, in the DFT code (253 atoms): 92 s on one H100.", "PBEsol single point, with a search for lower electronic states, in the DFT code (253 atoms): 45 s on one H100.", "RPBE single point, with a search for lower electronic states, in the DFT code (253 atoms): 45 s on one H100."]}